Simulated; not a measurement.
{"formula": "La2RhIr3Ga4", "space_group": "P-4m2", "property": "plasma frequency and Fermi velocity", "method": {"name": "r²SCAN", "program": "The DFT code and BoltzTraP2 26.3.1", "known_error": "In our tests on 28 metals, its plasma frequencies missed the measured ones by 13% in the median and were mostly too high, most of all in the magnets Fe and FeSn, at 1.7 and 2.6 times the measured."}, "notes": ["BoltzTraP2 interpolated the bands from 126 irreducible k-points. The sums over the Fermi surface are at 300 K, without spin–orbit coupling. The plasma frequency is Drude's, unscreened. All electrons are taken to have one mean free path λ, which isn't calculated. Correlations that make electrons heavier are left out."], "values": {"plasma_frequency_eV": 3.6, "rms_fermi_velocity_1e5_m_per_s": 4.81, "resistivity_times_mean_free_path_1e-16_ohm_m2": 19.0, "lowest_plasma_frequency_eV": 2.78, "highest_plasma_frequency_eV": 3.95, "resistivity_times_mean_free_path_along_best_axis_1e-16_ohm_m2": 15.8, "resistivity_times_mean_free_path_along_worst_axis_1e-16_ohm_m2": 32.7}, "structure": {"cell": {"a": 4.321, "c": 10.127}, "sites": [["La", "2g", 0, 0.5, 0.2403], ["Rh", "1a", 0, 0, 0], ["Ir", "1b", 0.5, 0.5, 0], ["Ir", "2g", 0, 0.5, 0.6302], ["Ga", "1c", 0.5, 0.5, 0.5], ["Ga", "1d", 0, 0, 0.5], ["Ga", "2g", 0, 0.5, 0.8782]], "relaxed_in": "r²SCAN", "starting_structure": "a calculated one from the Alexandria database"}, "ground_state": {"method": "r²SCAN", "program": "dft", "energy_above_hull_meV_per_atom": 0, "magnetic_order": "none"}, "notes_on_the_results": {"notes": ["The plasma frequency is 3.95 eV in the ab plane and 2.78 along c, with a root mean square of 3.60. On their own k-mesh, these sums have 0.41 states per eV and atom at the Fermi level.", "The resistivity times λ is 15.8 × 10⁻¹⁶ Ω m² in the ab plane and 32.7 along c, with a harmonic mean of 19.0."]}, "run_times": {"this_property": ["r²SCAN single point with band energies (10 atoms, 256 k-points, bands at 50 k-points): 26 s on 4 vCPUs (AMD EPYC).", "r²SCAN single point with band energies, 2 runs (10 atoms, 256 k-points): 14 s (bands at 126 k-points) and 26 s (bands at 320 k-points) on 16 vCPUs (AMD EPYC).", "BoltzTraP2, band interpolation and Boltzmann transport, 2 runs (10 atoms, 9 bands): 4 s (50 irreducible k-points) and 4 s (126 irreducible k-points) on 4 vCPUs (AMD EPYC).", "Together these used 13 vCPU-minutes."]}}